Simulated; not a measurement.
{"formula": "Sr2IrNbO6", "space_group": "P2_1/m", "property": "band gap under pressure", "method": {"name": "r²SCAN, from cells of slightly less and more volume with the shape and atoms relaxed, at 0 K", "program": "dft", "known_error": "In our tests of r²SCAN on nine mostly stiff crystals without moments, the gap's dE/d ln V was on average 1.0 eV from the measured one and its dE/dP 7 meV per GPa, though a soft crystal's error per GPa can be many times that."}, "notes": ["The slopes leave out spin–orbit coupling, which can change them.", "The remaining notes are on the crystal's structure and ground state.", "With spin–orbit coupling a gap in r²SCAN is usually too narrow, so it needn't be nearer the real one than the gap without."], "caution": "Some of these results are doubtful; see the notes after them.", "values": {"gap_slope_with_pressure_meV_per_GPa": null, "gap_slope_with_log_volume_eV": null, "least_direct_gap_slope_with_log_volume_eV": null, "hydrostatic_bulk_modulus_GPa": null}, "structure": {"cell": {"a": 5.602, "b": 8.011, "c": 5.639, "beta": 89.75}, "sites": [["Sr", "2e", 0.0011, 0.25, 0.5077], ["Sr", "2e", 0.5069, 0.25, 0.0044], ["Ir", "2a", 0, 0, 0], ["Nb", "2d", 0.5, 0, 0.5], ["O", "2e", 0.5221, 0.25, 0.4586], ["O", "2e", 0.9458, 0.25, 0.0785], ["O", "4f", 0.2452, 0.5092, 0.2641], ["O", "4f", 0.2639, 0.0352, 0.7541]], "relaxed_in": "r²SCAN", "starting_structure": "a calculated one from the Open Quantum Materials Database"}, "ground_state": {"method": "r²SCAN", "program": "dft", "energy_above_hull_meV_per_atom": 31, "band_gap_eV": 0.94, "band_gap_with_spin_orbit_eV": 0.81, "magnetic_order": "none"}, "notes_on_the_results": {"notes": ["Under pressure the cell's shape doesn't follow smoothly, so the numbers that follow may be far off, and don't count as results. With 2% less and more volume (steps of 0.02 in ln V), and the shape and atoms relaxed, the pressure changes by +3.94 and −3.50 GPa, which is a bulk modulus of 186 GPa. Each 1% of volume changes a by 0.49%, b by 0.38% and c by 0.12%, and the angles too. The r²SCAN gap changes by −29 meV when squeezed and by +33 meV when stretched, so dE/d ln V is 1.56 eV and dE/dP is −8.4 meV per GPa. The least direct gap changes by −32 meV when squeezed and by +35 meV when stretched, so its dE/d ln V is 1.67 eV and its dE/dP is −9.0 meV per GPa.", "The remaining notes are on the crystal's structure and ground state.", "In our tests on compounds of Rh, Ir, Pd, Pt or Au with oxygen or a halogen, so narrow a gap in r²SCAN was typically 45 to 65% narrower than HSE06's, which may itself be too wide."]}, "run_times": {"this_property": ["r²SCAN relaxation in a fixed cell, 9 runs (20 atoms, 150 k-points): from 13 s (1 step) to 48 s (9 steps) on 16 vCPUs (AMD EPYC), summing to 4.9 min.", "r²SCAN single point with band energies, 3 runs (20 atoms, 96 k-points): from 13 s (bands at 65 k-points) to 13 s (bands at 61 k-points) on 16 vCPUs (AMD EPYC), summing to 39 s.", "Together these used 89 vCPU-minutes."]}}